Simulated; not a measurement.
{"formula": "Ag2GaAlO4", "space_group": "P-3m1", "property": "surface energy and band edges", "of": {"face": "(1 0 -1 1)", "terminations": ["Ag (out of AgO), with O (out of AgO) at 0.42 Å and Ga at 1.46 Å beneath it as cut", "O, with Ag (out of AgO) at 0.43 Å, Al at 0.64 Å, O (out of AgO) at 0.85 Å and O at 1.28 Å beneath it as cut"]}, "method": {"name": "r²SCAN on a slab", "program": "dft"}, "notes": ["The cut isn't flat, but goes round some atoms.", "The cut breaks 10.8 Ag–Ag (2.93 Å), 5.4 Al–O (1.94 Å), 5.4 Ga–O (1.98 Å) and 2.7 Ag–O (2.11 Å) bonds per nm², for the two new faces together.", "The Ag–Ag pairs were taken for bonds by their distances alone. Here those atoms are at most weakly bonded to each other, so those pairs are better read as contacts.", "The slab's two sides differ, so its energy and stress are their means, and any pair of numbers is in the order of the terminations.", "The slab is bare and stoichiometric. A learned potential (PET-OMat) chose its cut.", "The remaining notes are on the crystal's structure and ground state.", "r²SCAN puts Cu's and Ag's filled d levels too high, so such a compound's gap is typically 0.8 to 1.5 eV too narrow, and can close."], "caution": "Some of these results are doubtful; see the notes after them.", "values": {"mean_surface_energy_J_per_m2": null, "ionisation_energy_eV": null, "electron_affinity_eV": null}, "structure": {"cell": {"a": 2.931, "c": 12.349}, "sites": [["Ag", "2d", "1/3", "2/3", 0.253], ["Ga", "1a", 0, 0, 0], ["Al", "1b", 0, 0, 0.5], ["O", "2d", "1/3", "2/3", 0.0827], ["O", "2d", "1/3", "2/3", 0.4238]], "relaxed_in": "r²SCAN", "starting_structure": "a calculated one from the Open Quantum Materials Database", "slab": {"atoms": 64, "thickness_A": 19.9, "surface_cell": {"a": 2.93, "b": 12.69, "gamma": 83.4}}}, "ground_state": {"method": "r²SCAN", "program": "dft", "energy_above_hull_meV_per_atom": 8, "magnetic_order": "none"}, "notes_on_the_results": {"notes": ["As cut, the slab has an electric field inside, from a polar cut or from charge that passes between its sides, and it wasn't relaxed. Another termination of this face needn't have one. Such a field tilts a slab's levels, and makes its energy depend on its thickness. So its figures are unreliable, and none is given as a value."], "on_the_method": {"known_error": "None applies, since it gives no value."}}, "run_times": {"this_property": ["The learned potential PET-OMat, first guess at the structure, which DFT may not use (8 atoms): 17 s on 4 vCPUs (Intel Xeon).", "The learned potential PET-OMat, screening and relaxations of candidate slabs, 4 runs (at most 128 atoms): from 75 s (1 face) to 9.5 min (14 faces) on 16 vCPUs, summing to 14 min.", "r²SCAN relaxation in a fixed cell (40 atoms, 12 k-points, cell with vacuum, 4 steps): 4 s on one H100 GPU.", "r²SCAN relaxation in a fixed cell, 5 runs (cell with vacuum): from 25 s (56 atoms, 8 k-points, 5 steps) to 66 s (128 atoms, 6 k-points, 5 steps) on 16 vCPUs (AMD EPYC), summing to 3.4 min.", "r²SCAN single point, 8 runs: from 7 s (8 atoms, 140 k-points) to 48 s (40 atoms, 14 k-points, cell with vacuum) on 4 vCPUs, summing to 2.4 min.", "r²SCAN single point, 12 runs: from 16 s (80 atoms, 3 k-points, cell with vacuum) to 4.3 min (64 atoms, 95 k-points, cell with vacuum) on 16 vCPUs, summing to 14 min.", "r²SCAN single point with band energies, 3 runs (cell with vacuum): from 46 s (56 atoms, 14 k-points, bands at 27 k-points) to 2.9 min (128 atoms, 8 k-points, bands at 22 k-points) on 16 vCPUs (AMD EPYC), summing to 5.0 min.", "r²SCAN single point with band energies, 2 runs (8 atoms, bands at 1 k-point): 6 s (225 k-points) and 6 s (98 k-points) on 4 vCPUs (AMD EPYC).", "HSE06 single point with band energies (8 atoms, 225 k-points, bands at 3 k-points): 26 s on 16 vCPUs (Intel Xeon).", "HSE06 single point, 2 runs (cell with vacuum): 3.7 min (40 atoms, 5 k-points) and 4.5 min (56 atoms, 3 k-points) on 16 vCPUs (AMD EPYC).", "HSE06 single point (80 atoms, 3 k-points, cell with vacuum): 18 min on 32 vCPUs (AMD EPYC).", "Together these used 22 vCPU-hours and 4 s of an H100.", "These runs were for 5 cuts of its faces together."]}}